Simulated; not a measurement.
{"formula": "C17H14N2O2", "space_group": "P-1", "property": "effective masses", "method": {"name": "r²SCAN+rVV10 without spin–orbit coupling or phonons, as the bare bands' conductivity masses, averaged over each edge's carriers at 300 K", "program": "The DFT code and BoltzTraP2 26.3.1"}, "notes": ["A carrier's mass is the harmonic mean over directions.", "The distance to the next band is the least at one k-point, among the states within 0.1 eV of the edge.", "A density-of-states mass gives the effective density of states at 300 K, and can lie under the conductivity mass where a band isn't parabolic.", "Values are capped at 50 mₑ. A heavier mass is only rough, and the interpolation's noise can make it far too light.", "Coordinates of k are in the reciprocal axes of the conventional cell.", "The remaining notes are on the crystal's structure and ground state.", "In a crystal of molecules, the gap in r²SCAN+rVV10 was typically 35 to 45% narrower than by G₀W₀ in our tests."], "values": {"electron_mass_mₑ": 13, "electron_masses_by_direction_mₑ": {"at 3° from b": 5.1, "at 17° from [10−1]": 30, "at 15° from the normal to the bc plane": "over 50"}, "electron_density_of_states_mass_mₑ": 9.8, "effective_density_of_conduction_states_at_300_K_per_cm3": 7.7e+20, "conduction_bottom_at": "zone-boundary point k = (0.5, −0.5, 0.5)", "distance_to_the_next_conduction_band_eV": 0.07, "hole_mass_mₑ": 14, "hole_masses_by_direction_mₑ": {"at 10° from [1−1−1]": 6.8, "at 4° from [01−1]": 22, "at 18° from the normal to the bc plane": 50}, "hole_density_of_states_mass_mₑ": 12, "effective_density_of_valence_states_at_300_K_per_cm3": 1.1e+21, "valence_top_at": "zone-boundary point k = (0.5, 0, −0.5)", "distance_to_the_next_valence_band_eV": 0.03}, "structure": {"cell": {"a": 7.292, "b": 9.235, "c": 10.462, "alpha": 106.82, "beta": 97.11, "gamma": 102.3}, "sites": [["C", "2i", 0.005, 0.3388, 0.1231], ["C", "2i", 0.0568, 0.7007, 0.5545], ["C", "2i", 0.1246, 0.2933, 0.0267], ["C", "2i", 0.1309, 0.7169, 0.6884], ["C", "2i", 0.1669, 0.667, 0.4561], ["C", "2i", 0.1843, 0.1049, 0.1289], ["C", "2i", 0.2121, 0.1784, 0.0278], ["C", "2i", 0.2619, 0.1493, 0.652], ["C", "2i", 0.2673, 0.9343, 0.2442], ["C", "2i", 0.2929, 0.3046, 0.7323], ["C", "2i", 0.3136, 0.701, 0.7252], ["C", "2i", 0.3492, 0.6491, 0.4912], ["C", "2i", 0.3893, 0.6942, 0.1683], ["C", "2i", 0.4056, 0.0729, 0.6602], ["C", "2i", 0.4218, 0.6662, 0.6256], ["C", "2i", 0.4195, 0.8495, 0.2504], ["C", "2i", 0.467, 0.3822, 0.8224], ["H", "2i", 0.0869, 0.2883, 0.4714], ["H", "2i", 0.1095, 0.6508, 0.3508], ["H", "2i", 0.1404, 0.3582, 0.9557], ["H", "2i", 0.1232, 0.8577, 0.2258], ["H", "2i", 0.1258, 0.0873, 0.5827], ["H", "2i", 0.1843, 0.3676, 0.7269], ["H", "2i", 0.2533, 0.6334, 0.0983], ["H", "2i", 0.3021, 0.1418, 0.956], ["H", "2i", 0.2882, 0.0319, 0.3381], ["H", "2i", 0.3694, 0.7163, 0.8303], ["H", "2i", 0.3828, 0.9524, 0.5964], ["H", "2i", 0.4349, 0.6236, 0.4142], ["H", "2i", 0.4357, 0.3467, 0.3467], ["H", "2i", 0.49, 0.5032, 0.885], ["O", "2i", 0.0724, 0.5533, 0.8698], ["O", "2i", 0.2802, 0.9966, 0.1321], ["N", "2i", 0.0164, 0.7496, 0.7891], ["N", "2i", 0.0748, 0.1381, 0.2164]], "relaxed_in": "r²SCAN+rVV10", "starting_structure": "a measured one from the Crystallography Open Database"}, "ground_state": {"method": "r²SCAN+rVV10", "program": "dft", "energy_above_hull_meV_per_atom": 237, "magnetic_order": "none"}, "notes_on_the_results": {"notes": ["Electrons, whose edge lies at the zone-boundary point k = (0.5, −0.5, 0.5): 5.11 mₑ at 3° from b, 29.6 at 17° from [10−1] and 180 at 15° from the normal to the bc plane, with a harmonic mean of 12.8. Their density-of-states mass, with all bands and valleys, is 9.81 mₑ. At the edge's own wavevector, the next band lies 0.23 eV higher. Among the states within 0.1 eV of the edge, that vertical distance falls to about 0.07 eV."], "on_the_method": {"known_error": "We have no test on crystals of molecules or on bands as narrow as its electrons' and holes', whose masses depend strongly on the functional, and whose real carriers often hop as small polarons."}}, "run_times": {"this_property": ["r²SCAN+rVV10 single point with band energies, 6 runs (70 atoms, 24 k-points): from 14 s (bands at 1 k-point) to 2.0 min (bands at 320 k-points) on 16 vCPUs (Intel Xeon), summing to 6.7 min.", "BoltzTraP2, band interpolation and Boltzmann transport (70 atoms, 4 bands, 377 irreducible k-points): 3 s on 4 vCPUs (AMD EPYC).", "Together these used 1.8 vCPU-hours."]}}